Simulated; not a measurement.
{"formula": "AsI3", "space_group": "R-3", "property": "spin–orbit splittings at the band edges", "method": {"name": "r²SCAN with spin–orbit coupling", "program": "dft", "known_error": "In our tests on 11 semiconductors with no atom heavier than tellurium, r²SCAN's split-off energies were typically 5% under the measured ones (in Carrier and Wei, arXiv:cond-mat/0403409), while its gaps are usually too narrow, and its spin splittings have had only one test against measurement (Sakano et al., arXiv:1205.3005)."}, "notes": ["The bands, and so the gap, were made self-consistent with spin–orbit coupling, with no atom moved.", "The crystal has an inversion, which with time reversal keeps every level twofold, so no band's spins are split.", "Coordinates of k are in the reciprocal axes of the conventional cell.", "The remaining notes are on the crystal's structure and ground state.", "In a crystal of molecules, the gap in r²SCAN+rVV10 was typically 35 to 45% narrower than by G₀W₀ in our tests.", "With spin–orbit coupling a gap in r²SCAN+rVV10 is usually too narrow, so it needn't be nearer the real one than the gap without."], "values": {"r²SCAN_gap_without_the_coupling_eV": 2.35, "r²SCAN_gap_with_the_coupling_eV": 2.01, "valence_top_at": "near k = (0.21, −0.11, 0.72)", "conduction_bottom_at": "Γ", "valence_spin_splitting_meV": 0, "valence_spin_splitting_coefficient_α_eV_Å": 0, "conduction_spin_splitting_meV": 0, "conduction_spin_splitting_coefficient_α_eV_Å": 0}, "measured": ["Measured: band gap 2.08 eV (293 K, indirect, optical absorption)."], "structure": {"cell": {"a": 7.156, "c": 20.42}, "sites": [["As", "6c", 0, 0, 0.1825], ["I", "18f", 0.0055, 0.325, 0.7495]], "relaxed_in": "r²SCAN+rVV10", "starting_structure": "a measured one from the Crystallography Open Database"}, "ground_state": {"method": "r²SCAN+rVV10", "program": "dft", "energy_above_hull_meV_per_atom": 0, "magnetic_order": "none"}, "notes_on_the_results": {"notes": ["Without the coupling, neither edge is a threefold level that lies clear of the other bands, so no split-off energy is given.", "The remaining notes are on the crystal's structure and ground state.", "Its volume ends 6% smaller than in the measured structure from which it began. The calculation leaves out thermal and zero-point expansion."]}, "run_times": {"this_property": ["r²SCAN single point, 2 runs (8 atoms): 5 s (50 k-points) and 8 s (162 k-points) on 4 vCPUs (AMD EPYC).", "r²SCAN single point with band energies, 3 runs (8 atoms, 50 k-points): from 8 s (bands at 38 k-points) to 19 s (bands at 85 k-points) on 4 vCPUs (AMD EPYC), summing to 37 s.", "r²SCAN+SOC single point with band energies (8 atoms, 50 k-points, with a search for the band edges over many further k-points): 11 s on 16 vCPUs (AMD EPYC).", "Together these used 6.3 vCPU-minutes."]}}